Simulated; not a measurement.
{"formula": "FeRhPd", "space_group": "I4mm", "property": "electric field gradients and quadrupole couplings", "method": {"name": "r²SCAN", "program": "our DFT code", "known_error": "In our tests on 74 crystals, none a known magnet or with a U, 83 quadrupole couplings lay typically 10% from the measured ones, but small ones can be far off, and in four salts with nearly degenerate d orbitals Fe's Mössbauer splittings were mostly 1.6 to 3 times too large."}, "notes": ["The gradients are for atoms at rest. Vzz is the tensor's principal value of largest size. A coupling is the size of eQVzz/h, for the isotope's tabulated quadrupole moment Q (Stone, IAEA, INDC(NDS)-0833, 2021).", "The gradient at Pd is what is left of large parts that cancel. In our repeats of gradients over 0.3 × 10²¹ V/m² that passed our other checks, our DFT code's and VASP's sizes differed by over a quarter at 3 of 36 sites of Pd and 12 of 55 of Pt.", "The gradients are those of the magnetic state, whose order, uneven filling of the orbitals or slight distortion can give a site a gradient or an asymmetry that the structure's symmetry forbids. Where it makes a site's atoms differ, the largest is given. An NQR line leaves out the hyperfine field of that order, which would split it.", "The remaining notes are on the crystal's structure and ground state.", "r²SCAN puts the magnetic metals Cr, Fe and Co too low in energy beside many of their compounds, so one that has been made can seem unstable, most of all where that element is among its competing phases.", "r²SCAN can give a metal moments that are too large, or that the real one lacks, and can choose the wrong order."], "caution": "Some of these results are doubtful; see the notes after them.", "values": {"sites": {"Fe": {"Vzz_1e21_V_per_m2": -0.48, "asymmetry": 0.0}, "Rh": {"Vzz_1e21_V_per_m2": 1.62, "asymmetry": 0.0}, "Pd": {"Vzz_1e21_V_per_m2": 0.44, "asymmetry": 0.0, "Vzz_axis": "along c", "isotope": "105Pd", "quadrupole_coupling_size_MHz": 7.05, "highest_NQR_line_MHz": 2.12}}}, "structure": {"cell": {"a": 2.811, "c": 10.613}, "sites": [["Fe", "2a", 0, 0, 0], ["Rh", "2a", 0, 0, 0.3518], ["Pd", "2a", 0, 0, 0.6636]], "relaxed_in": "r²SCAN", "starting_structure": "a calculated one from the Alexandria database"}, "ground_state": {"method": "r²SCAN", "program": "our DFT code", "energy_above_hull_meV_per_atom": 79, "magnetic_order": "ferromagnetic"}, "notes_on_the_results": {"notes": ["By Löwdin's projections, Pd's d orbitals hold 9.34 electrons, and dxy + dx²−y² − (dxz + dyz)/2 − dz² is −0.02, with z along the axis of Vzz. These counts move charge from anions to cations, so they compare only between sites with like neighbours, and to about 0.03 electron. A positive imbalance makes Vzz more positive, but uneven p orbitals, which aren't counted, often outweigh it.", "At Fe and Rh, a coarser mesh of k-points may change the gradient by up to a quarter, or by 0.04 × 10²¹ V/m² where it is small.", "The remaining notes are on the crystal's structure and ground state.", "The ground state leaves out spin–orbit coupling, which is strong on Rh, and can change or remove the moments, and with them the order and any gap."]}, "run_times": {"this_property": ["Our DFT code, r²SCAN single point with electric field gradients, 2 runs (3 atoms, spin-polarised): 61 s (10,800 k-points) and 1.8 min (24,696 k-points) on 16 vCPUs (Intel Xeon).", "Our DFT code, r²SCAN single point (3 atoms, 6,400 k-points, spin-polarised): 2.6 min on 4 vCPUs (Intel Xeon).", "Together these used 55 vCPU-minutes."]}}